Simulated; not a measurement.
{"formula": "Pa2NHSe2", "space_group": "Ibam", "property": "Bader charges", "method": {"name": "r²SCAN, with Bader's analysis of the density", "program": "our DFT code", "known_error": "In our tests on over 100 crystals, our DFT code's and VASP's mean charges of an element differed by 0.01 e in the median, and by about 0.3 e at most, in perchlorates, where our DFT code's match a calculation with all the electrons."}, "notes": ["A Bader charge is not an oxidation state: in a salt it's usually smaller, and in an alloy it also counts how the atoms share the space.", "Our own script averages the atoms' charges, and gives any maximum of the density on a bond between two like atoms of a non-metal or metalloid to those atoms.", "Electrons between the atoms, as in an electride, count as an atom's unless the density has a maximum there.", "The values leave out spin–orbit coupling.", "The remaining notes are on the crystal's structure and ground state.", "Few compounds of Pa have been made, so a missing competing phase is likelier than usual.", "A partly filled 5f shell has several states in r²SCAN, and a calculation can end in one that is up to 0.1 eV per atom above the lowest, with another gap and another ranking of the magnetic orders. In our tests, r²SCAN's volumes for metals with moments on uranium, plutonium or americium ran from 6% too small to 15% too large.", "The ground state's moments on protactinium are the spins alone, without the orbital moments that spin–orbit coupling brings. The real moments on protactinium, and their order, may be quite different, and in many such metals they vanish.", "DFT can miss strong correlation in the 5f bands of protactinium, so the real states at the Fermi level may be quite different.", "r²SCAN can give a metal moments that are too large, or that the real one lacks, and can choose the wrong order."], "caution": "The crystal's structure or ground state is in some doubt; see the notes after the results.", "values": {"mean_charges_e": {"Pa": 2.2, "N": -1.59, "H": -0.63, "Se": -1.09}, "mean_basin_volumes_Å3": {"Pa": 18.9, "N": 11.6, "H": 7.3, "Se": 25.6}}, "structure": {"cell": {"a": 5.504, "b": 13.95, "c": 5.625}, "sites": [["Pa", "8j", 0.2263, 0.0954, 0], ["N", "4a", 0, 0, 0.25], ["H", "4b", 0.5, 0, 0.25], ["Se", "8j", 0.231, 0.3226, 0]], "relaxed_in": "r²SCAN", "starting_structure": "a calculated one from the Alexandria database"}, "ground_state": {"method": "r²SCAN", "program": "our DFT code", "energy_above_hull_meV_per_atom": 14, "magnetic_order": "ferromagnetic", "kind_of_order_is_decided_in_this_method": false}, "notes_on_the_results": {"notes": ["The remaining notes are on the crystal's structure and ground state.", "The magnetic order is undecided, since the lowest states are too close to rank with confidence.", "Spin–orbit coupling takes the ground state's density of states at the Fermi level from 0.29 to 0.53 per eV per atom. So large a change may come from a sharp peak, and is then unreliable."]}, "run_times": {"this_property": ["Our DFT code, r²SCAN single point with Bader charges (12 atoms, 400 k-points, spin-polarised): 65 s on 16 vCPUs (Intel Xeon)."]}}